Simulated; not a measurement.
{"reaction": "GeH3(iPr) → GeH3 + iPr", "what": "Loss of iPr from isopropylgermane as a radical, in the gas", "ligands": {"iPr": "isopropyl"}, "about": "Each species is calculated as one uncharged molecule in vacuum, in its lowest form found, whatever its form in a real solid, liquid or vapour. Molecules are chosen to fill series, and some have never been made.", "series": ["Loss of iPr from MH3(iPr) as a radical, in the gas", "Loss of X from GeH3X as a radical, in the gas", "Loss of iPr from Ge(iPr)Z3 as a radical, in the gas"], "method": {"program": "The DFT code, in Gaussian basis sets, with all electrons and scalar relativity (X2C).", "structures": "Shapes, conformers and spins were searched with the learned potential OrbMol-v2. The lowest few of each spin were then relaxed in PBE0-D3(BJ), which also gave the harmonic vibrations. That used x2c-TZVPPall on C and H, and the energies' basis on other atoms.", "energies": "Single points on those structures, each with a search for lower electronic states, in x2c-TZVPPall (quadruple zeta from K on) with added diffuse functions, and with no counterpoise correction. Open shells are unrestricted, and so is a singlet where that lowers it. Each species has the spin that is lowest in ωB97M-V, which is the main method. ωB97M(2) is a double hybrid.", "CCSD(T)": "On restricted Hartree–Fock orbitals, in x2c-TZVPPall, plus MP2's change on going to x2c-QZVPPall with added diffuse functions. Hf to Hg instead have cc-pwCVTZ-PP and cc-pwCVQZ-PP, with core potentials. The valence is correlated, with any shells just under it, and the rest is frozen. It isn't extrapolated to a complete basis.", "thermal_terms": "An ideal gas at 1 bar, of rigid rotors with PBE0-D3(BJ)'s unscaled harmonic vibrations. The entropy of modes under about 100 cm⁻¹ is damped by Grimme's formula. Only one conformer counts, so entropies and free energies of floppy molecules are rough. All the methods share these terms, and the spin–orbit shift.", "charges_and_bond_orders": "Intrinsic charges and spin populations come from the DFT code's own form of intrinsic atomic orbitals, and bond orders are Wiberg–Mayer indices in similar orbitals.", "spin_orbit_coupling": "Only degenerate radicals' first-order lowering is counted, from their PBE0 orbitals, or for a free atom from the DFT code's built-in PBE atom."}, "check_against_measurements": "On 36 measured main-group bond enthalpies (nearly all to H, halogens or alkyls, and none of them to Ga or In), ωB97M-V is off by a mean of 10 kJ/mol (3.1%), and passes the marks that were set beforehand. Its changes between like molecules are 18% off, and 40 of the 40 clear ones have the right sign. The other methods' mean errors are PBE0-D3(BJ) 4.7% on 39, r²SCAN-D4 5.4% on 39, ωB97M(2) 3.3%, CCSD(T) 3.3% on 38. Cases that the two ωB97M functionals were probably fitted to don't count for those.", "check_of_the_search": "Of 139 random reactions that were searched again, with 2.5 times the effort and other random starts, 0 of 263 species and 2 of 32 saddles came out over 4 kJ/mol lower. The largest fall in a barrier was 41 kJ/mol (13%). The reaction enthalpies moved by a mean of 0.1 kJ/mol (0.04%). That leaves out 1 whose repeat hadn't ended.", "products_less_reactants": {"enthalpy_at_298_K_kJ_per_mol": {"ωB97M-V": 295.0, "PBE0-D3(BJ)": 285.0, "r²SCAN-D4": 268.2, "ωB97M(2)": 306.0, "CCSD(T)": 304.2}, "agreement": "The 5 values agree on its sign. They span 38 kJ/mol, or 13% of ωB97M-V's.", "its_parts_kJ_per_mol": {"ωB97M-V electronic energy": 311.2, "spin–orbit shift": 0.0, "PBE0-D3(BJ) zero-point energy": -22.2, "heating to 298 K": 5.9}, "PBE0-D3(BJ)_entropy_at_298_K_J_per_mol_K": 177, "ωB97M-V_Gibbs_energy_at_1_bar_kJ_per_mol": {"298 K": 242, "500 K": 206, "700 K": 172}, "D3(BJ)_dispersion's_part_of_PBE0's_value_kJ_per_mol": 9.8}, "the_broken_bond_in_PBE0-D3(BJ)": {"ligand": "iPr", "distances_Å": {"Ge–C": 1.962}, "bond_order": 0.92, "relaxed_force_constant_N_per_m": 244, "ligand's_intrinsic_charge_e": -0.19, "ligand's_Bader_charge_e": -0.32, "electronic_energy_to_part_the_unrelaxed_fragments_kJ_per_mol": 335, "their_relaxation_afterwards_kJ_per_mol": {"the rest": -1, "the ligand": -33}}, "ceilings_on_the_rate": {"method": "A rough ceiling, as no path was searched: the equilibrium constant, times the rate at which the two products would rejoin if every collision of hard spheres 5 Å across did so, and at most kT/h. A barrier to rejoining, a change of spin or the need to line up makes the real rate lower, perhaps by powers of ten. It's the forward rate alone, in the high-pressure limit, so a small molecule at a reactor's pressure can be far slower, and a surface far faster. The rates aren't checked against measurements, and an error of 10 kJ/mol changes one 8-fold at 300 °C. The methods share their entropies, whose error can be tenfold too, and isn't in the spread.", "200 °C": {"log10_of_the_rate_per_s": {"ωB97M-V": -13.4, "PBE0-D3(BJ)": -12.4, "r²SCAN-D4": -10.5, "ωB97M(2)": -14.7, "CCSD(T)": -14.5}, "spread_across_methods_in_powers_of_ten": 4.2, "in_ωB97M-V": {"set_by": "the products' parting", "ΔH_kJ_per_mol": 295, "log10_of_the_prefactor_of_exp(−ΔH/RT)_per_s": 19.1}}, "300 °C": {"log10_of_the_rate_per_s": {"ωB97M-V": -7.8, "PBE0-D3(BJ)": -6.9, "r²SCAN-D4": -5.4, "ωB97M(2)": -8.8, "CCSD(T)": -8.7}, "spread_across_methods_in_powers_of_ten": 3.4, "in_ωB97M-V": {"set_by": "the products' parting", "ΔH_kJ_per_mol": 294, "log10_of_the_prefactor_of_exp(−ΔH/RT)_per_s": 19.0}}, "400 °C": {"log10_of_the_rate_per_s": {"ωB97M-V": -3.9, "PBE0-D3(BJ)": -3.1, "r²SCAN-D4": -1.8, "ωB97M(2)": -4.7, "CCSD(T)": -4.6}, "spread_across_methods_in_powers_of_ten": 2.9, "in_ωB97M-V": {"set_by": "the products' parting", "ΔH_kJ_per_mol": 294, "log10_of_the_prefactor_of_exp(−ΔH/RT)_per_s": 18.9}}}, "species": [{"species": "GeH3(iPr)", "name": "isopropylgermane", "formula": "C3H10Ge", "spin": "singlet", "starts_relaxed": {"by the learned potential": 16, "by DFT, until clearly higher": 1}, "in_PBE0-D3(BJ)": {"bonds_to_the_centre": [{"ligand": "H", "count": 3, "distances_Å": {"Ge–H": 1.533}, "bond_order": 0.96, "relaxed_force_constant_N_per_m": 262, "ligand's_intrinsic_charge_e": -0.1}, {"ligand": "iPr", "count": 1, "distances_Å": {"Ge–C": 1.962}, "bond_order": 0.92, "relaxed_force_constant_N_per_m": 244, "ligand's_intrinsic_charge_e": -0.19}], "angles_degrees": {"C–Ge–H": [109, 111], "H–Ge–H": [108, 109]}, "centre's_charge_e": {"intrinsic": 0.47, "Bader": 1.4}, "dipole_moment_D": 0.9, "highest_filled_level_eV": -7.9, "orbital_gap_eV": 7.67, "zero_point_energy_kJ_per_mol": 305.8, "entropy_at_298_K_J_per_mol_K": 339, "strongest_harmonic_infrared_bands_[cm⁻¹,km/mol]": [[830, 167], [888, 60], [2128, 226], [2134, 151], [3029, 68]], "atoms_Å": "Ge 0.000 0.000 0.000; H 1.224 0.702 0.599; H -0.330 0.658 -1.343; H 0.356 -1.470 -0.246; C -1.197 -0.541 2.558; C -1.511 0.155 1.242; C -1.886 1.614 1.451; H -2.049 -0.481 3.242; H -0.957 -1.597 2.419; H -0.346 -0.070 3.059; H -2.346 -0.362 0.758; H -1.061 2.173 1.902; H -2.148 2.110 0.514; H -2.744 1.702 2.125"}}, {"species": "GeH3", "name": "germanium trihydride", "formula": "H3Ge", "spin": "doublet", "⟨S²⟩_in_ωB97M-V": 0.751, "starts_relaxed": {"by the learned potential": 16, "by DFT, until clearly higher": 3}, "in_PBE0-D3(BJ)": {"bonds_to_the_centre": [{"ligand": "H", "count": 3, "distances_Å": {"Ge–H": 1.531}, "bond_order": 0.98, "relaxed_force_constant_N_per_m": 261, "ligand's_intrinsic_charge_e": -0.07}], "angles_degrees": {"H–Ge–H": [111]}, "centre's_charge_e": {"intrinsic": 0.21, "Bader": 0.98}, "centre's_intrinsic_spin_population": 0.97, "dipole_moment_D": 0.02, "highest_filled_level_eV": -6.28, "orbital_gap_eV": 3.5, "zero_point_energy_kJ_per_mol": 52.6, "entropy_at_298_K_J_per_mol_K": 230, "strongest_harmonic_infrared_bands_[cm⁻¹,km/mol]": [[697, 41], [858, 100], [2096, 14], [2142, 283]], "atoms_Å": "Ge 0.000 0.000 0.000; H -1.111 -0.764 -0.724; H 1.319 -0.076 -0.774; H -0.406 1.453 0.260"}}, {"species": "iPr", "name": "isopropyl radical", "formula": "C3H7", "smiles": "C[CH]C", "spin": "doublet", "⟨S²⟩_in_ωB97M-V": 0.754}], "run_times": ["search over shapes, conformers and spins, with the learned potential OrbMol-v2, 3 runs (4 to 14 atoms): 12 to 37 s each on 4 vCPUs (AMD EPYC, Intel Xeon).", "PBE0-D3(BJ) relaxations and vibrations, in the DFT code, 3 runs (4 to 14 atoms): 15 to 130 s each on 4 vCPUs (AMD EPYC).", "single points in four functionals, with PBE0's charges and bond orders, in the DFT code, 3 runs (4 to 14 atoms): 13 to 112 s each on 4 vCPUs (AMD EPYC).", "CCSD(T) in a triple-zeta basis, and MP2 in a quadruple-zeta one, in the DFT code (14 atoms): 46 s on 16 vCPUs (Intel Xeon).", "CCSD(T) in a triple-zeta basis, and MP2 in a quadruple-zeta one, in the DFT code (4 atoms): 5 s on 4 vCPUs (AMD EPYC).", "CCSD(T) in a triple-zeta basis, and MP2 in a quadruple-zeta one, in the DFT code (10 atoms): 24 s on 8 vCPUs (AMD EPYC).", "PBE0-D3(BJ) single points of the two unrelaxed fragments, in the DFT code (4 atoms): 6 s on 4 vCPUs (AMD EPYC)."]}